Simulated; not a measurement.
{"formula": "GaPoBr", "space_group": "P2_1/c", "property": "point defect", "of": {"defect": "Po on Br's site"}, "method": {"name": "r²SCAN+rVV10 supercell at one k-point, searched from several starting structures in PBEsol, corrected for its size, and set against HSE06's band edges", "program": "VASP 6.6.1, with our DFT code for the band edges and the permittivity, and pydefect 0.10.1 for the correction", "known_error": "This sort of defect wasn't checked systematically, but donors' levels deeper than 0.1 eV were 0.4 eV from measured ones on average, and anion vacancies' 0.6 eV; formation energies were 0.5 eV off for Schottky and Frenkel pairs, nearly all in halides, and a like calculation of neutral oxygen vacancies was 0.8 eV off."}, "notes": ["Charges from +1 to −1 were calculated, in a supercell of 48 atoms whose images lie 11.0 Å apart. There, at one mean-value k-point, away from Γ, VASP relaxed eight defect structures with PBEsol, and then, with r²SCAN+rVV10, the best at each charge that the defect held. A relaxation stops, often at its first step in the second functional, once it is predicted to gain under 4 meV more in the first or 8 meV in the second, and that gain is counted. One that runs out of steps may have up to 50 meV left. The size correction (after Kumagai and Oba) uses a static permittivity of 6.0 to 12.3 by axis.", "Only the nearest neighbours are listed, so longer bonds may be left out.", "The remaining notes are on the crystal's structure and ground state.", "Nearly all the compounds of Po from which the hull is built are copies of like elements' compounds, so a missing competing phase is likelier than usual.", "Without spin–orbit coupling, the gap in r²SCAN+rVV10 of a compound of Pb, Bi or Po can be far wider than the real one, as it is in PbTe and Bi₂Te₃.", "With spin–orbit coupling a gap in r²SCAN+rVV10 is usually too narrow, so it needn't be nearer the real one than the gap without."], "caution": "Some of these results are doubtful; see the notes after them.", "structure": {"cell": {"a": 7.424, "b": 7.317, "c": 8.154, "beta": 117.71}, "sites": [["Ga", "4e", 0.0341, 0.1999, 0.3983], ["Po", "4e", 0.2063, 0.6379, 0.9322], ["Br", "4e", 0.3195, 0.1153, 0.0833]], "relaxed_in": "r²SCAN+rVV10", "starting_structure": "a guess, made by putting other elements into another crystal's structure, with its cell estimated from like compounds, by learned potentials and a fit to DFT's volumes"}, "values": {"stable_charges": null, "transition_levels": null, "formation_energy_with_fermi_level_at_valence_band_top_eV": null, "formation_energy_with_fermi_level_in_mid_gap_eV": null}, "ground_state": {"method": "r²SCAN+rVV10", "program": "our DFT code", "energy_above_hull_meV_per_atom": 20, "magnetic_order": "none"}, "notes_on_the_results": {"notes": ["The band edges are HSE06's, by our DFT code, 2.2 eV apart. Aligned by the mean electrostatic potential, HSE06's valence-band top lies 0.22 eV below r²SCAN+rVV10's, and its conduction-band bottom 0.18 eV above r²SCAN+rVV10's, whose gap is 1.79 eV with the supercell's settings. These values leave out spin–orbit coupling, which narrows the ground state's gap by 0.56 eV. Unless it is said below, a deep level stays put while those edges move, so its depth changes by that edge's shift.", "The defect's levels aren't settled, since at a charge of +1 the whole cell rearranged. Started from the same rearrangement, the perfect supercell gains nothing that matters in PBEsol, so the rearrangement is the defect's own, and reaches too far for this cell.", "The study goes on without counting those runs of the defect, so none of the numbers below is settled. That leaves no calculated state at a charge of +1, though one there may be stable. It may lie far lower, so any formation energy below may be far too high, and any charge beyond those that were calculated is a guess. As the Fermi level rises through the gap, the defect's charge goes from 0 to −1. (0/−1) lies 1.12 eV above the valence-band top and 1.08 eV below the conduction-band bottom. A missing state could only deepen the acceptor level.", "At a charge of −1, it has 1 Ga at 2.60 Å, where Br had 1 Ga at 2.37 Å, and lies 0.4 Å off the site. At a charge of 0, with one unpaired electron and 47% of the atoms' spin on one Po, it has 1 Ga at 2.64 Å, where Br had 1 Ga at 2.37 Å, and lies 0.4 Å off the site.", "Formation energy, not settled: 0.95 eV with the Fermi level in mid-gap (0.95 eV at the valence-band top and −0.13 eV at the conduction-band bottom), under the conditions of growth that favour the defect most, with chemical potentials, counted from the elements at 0 K, of 0.00 eV for Po and −1.10 eV for Br, in equilibrium with elemental Po and solid Ga₃Po₃Br (structure by analogy). Under the conditions that favour it least, it costs 0.25 eV more. Where the energy is below zero, the defect would form until it had moved the Fermi level.", "At a charge of −1 the defect can capture a hole from the valence-band top, which frees 1.12 eV. Its luminescence isn't settled, since its levels aren't, so these numbers are only for information. The atoms then move, by 3.7 amu^½ Å in mass-weighted distance, and give 0.16 eV to phonons, so the emission peaks at 0.96 eV. Of that relaxation, 0.06 eV is the correction for the cell's size, mostly for the ions' polarisation beyond it. The motion and its forces are only those within the cell. By the forces that set off that motion, the phonons' mean energy is 18 meV, and so the Huang–Rhys factor is 8.7. That makes the band 0.13 eV wide at half its height in the cold, and 0.22 eV at 300 K. The two states' parabolas cross 1.4 eV up, which is the classical barrier to capture without light. Any error in HSE06's gap passes into these energies.", "At a charge of +1 at least one starting structure didn't settle, or rearranged the whole cell, and is left out.", "These further numbers aren't settled. A state at a charge of +1 isn't counted, since the whole cell rearranged. If it is counted, then by r²SCAN+rVV10's own states, at +1, 0 and −1, (+1/0) lies 1.08 eV below the conduction-band bottom. The formation energy in mid-gap is then 0.93 eV, under the conditions of growth that favour the defect most.", "The remaining notes are on the crystal's structure and ground state.", "The crystal lies 20 meV per atom above another structure of this formula, one built by analogy with a form of GaTeCl, in space group Pnnm."]}, "run_times": {"this_property": ["Our DFT code, r²SCAN single point (12 atoms, 30 k-points): 18 s on 4 vCPUs (Intel Xeon).", "Our DFT code, r²SCAN single point (12 atoms, 5×5×5 k-mesh): 14 s on 16 vCPUs (Intel Xeon).", "Our DFT code, r²SCAN single point with band energies (12 atoms, 30 k-points, bands at 85 k-points): 25 s on 16 vCPUs (Intel Xeon).", "Our DFT code, r²SCAN single point with band energies, 3 runs (12 atoms): from 23 s (30 k-points, bands at 10 k-points) to 44 s (48 k-points, bands at 4 k-points) on 4 vCPUs (Intel Xeon), summing to 1.7 min.", "Our DFT code, HSE06 single point with band energies (12 atoms, 30 k-points, bands at 2 k-points): 3.3 min on 16 vCPUs (Intel Xeon).", "Our DFT code, r²SCAN DFPT Γ-point phonons, permittivity and Born charges with their ground state (12 atoms, 36 k-points, 360-point k-mesh for the field's response in a reduced basis): 26 min on 16 vCPUs (Intel Xeon).", "pydefect, finite-size charge corrections, 17 runs: 1 to 3 s each on 4 vCPUs, summing to 38 s.", "Its runs, timed or not, include those on the perfect crystal, and any on an element, but not those behind its hull of competing phases."]}}